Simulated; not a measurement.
{"material": "amorphous Hf₀.₉Be₀.₁O₁.₉ on monolayer MoSe₂", "family": "amorphous insulators on monolayer channels", "design": {"channel": "MoSe2", "host": "Hf", "guest": "Be", "share": 0.1, "nitrogen": 0}, "what": "band alignment of amorphous Hf₀.₉Be₀.₁O₁.₉ and monolayer MoSe₂, as the mean of 16 stacks", "method": "A stack is periodic, with one perfect trigonal prismatic sheet of 12 formula units between the two faces of a film of the insulator. The film was melted and quenched alone by the learned potential PET-MAD, with every mass set to 25 u, and four hydrogens on each face, which extra anions balance (two H₂O in an oxide). Restraints kept it within 21 Å, the anions apart, and each hydrogen on an anion near its face. That potential, with D3's dispersion, laid the sheet on the film and set the stack's height. Then r²SCAN+rVV10 relaxed its atoms for up to about eight steps at Γ, and r²SCAN at one other k-point lined up the sheet and the film's middle by the potentials at their atoms. The insulator's edges are medians over 6 cells of the glass alone, which PET-MAD quenched and r²SCAN relaxed. They are from PBE0 with 1/ε∞ of exact exchange, in one snapshot of PET-MAD's zero-point and 300 K vibrations. The sheet is cut from the 2H crystal, as r²SCAN+rVV10 relaxes that. Its edges are the free sheet's in HSE06, each moved as spin–orbit coupling moves r²SCAN's. The code is our DFT code, but for the crystal, the spin–orbit shifts and the glass's ε∞, which are VASP's. The optical permittivity is from r²SCAN in VASP.", "check_against_measurements": {"summary": "This method failed its check, against 20 barriers for holes by photoemission on MoS₂ and WS₂ of one or more layers. A change of insulator was 1.31 eV off (root mean square), where 0.5 was allowed and predicting no change gives 1.28. The values were 1.0 eV off, and the worst, one each of TiO₂ and ZnO, 2.5 eV. Three changes of channel on silica were 0.95 eV off, against 0.57. Six conduction edges by internal photoemission were from 0.4 eV too low to 1.4 eV too high. These figures are from before hydrogen was tethered to the anions in the melt. The channel's gap, which the barrier for electrons subtracts, is unchecked, as are the density, the permittivity and the bonds.", "properties": {}}, "caveats": ["The barriers rest on the dipoles of the film's faces, which the potential and the assumed amount of hydrogen set, and the standard errors leave that out. The potential feels no long-range field, and nothing keeps a film unpolarised. So a stack's barriers are for the film's middle, between faces whose own can differ by 2 eV. An insulator that is grown on a sheet may meet it quite differently, and its screening of the sheet's gap isn't included.", "A stack has a gap if r²SCAN gives it over 0.3 eV at its one k-point. The others are averaged in, and the mean is unsound if they are the majority.", "By our own rule, a cell is partly crystallised if its cations' strongest Bragg peak is over half a perfect crystal's. Glassy ones have 0.15 to 0.4 of it, and some lie between.", "The hybrid's gaps of these glasses can miss those of real films by about 2 eV either way. Silica's is 9.9 eV against a measured 8.9 (Afanas'ev and Stesmans, 2000).", "The quick quench leaves defects in some films, such as molecules of water, or silicon with under four anions."], "percent_of_stacks_with_a_gap": 100.0, "channel_gap_ev": 1.799, "values": {"electron_barrier_ev": 1.829, "hole_barrier_ev": 2.462, "insulator_gap_ev": 6.09, "density_g_cm3": 8.677, "optical_permittivity": 4.066}, "standard_errors_of_sampling": {"electron_barrier_ev": 0.09, "hole_barrier_ev": 0.073, "insulator_gap_ev": 0.094, "density_g_cm3": 0.09, "optical_permittivity": 0.056}, "standard_deviation_between_stacks_ev": 0.255, "with_the_glass_edges_from": {"r2scan": {"electron_barrier_ev": 1.251, "hole_barrier_ev": 1.47}, "hse06": {"electron_barrier_ev": 1.638, "hole_barrier_ev": 2.188}, "dielectric_dependent_pbe0_at_rest": {"electron_barrier_ev": 1.979, "hole_barrier_ev": 2.572}}, "partly_crystallised_but_counted_with_the_rest": {"stacks": "0 of 16", "cells_of_the_glass": "0 of 6"}, "estimate_for_four_sheets": {"how": "No such stack was calculated. Four free sheets' edges are placed by the potentials at their outermost sheet's atoms, in the monolayer's line-up. They are from a 6×6 k-mesh, which can widen the gap by about 0.1 eV.", "electron_barrier_ev": 1.868, "hole_barrier_ev": 2.683, "channel_gap_ev": 1.539}, "definitions": "The barrier for holes is the channel's valence edge less the insulator's, and that for electrons is the insulator's conduction edge less the channel's. By our own rule, the glass's valence edge passes over one filled level for every 20 anions, which in oxides usually puts it 0.2 to 0.7 eV under the highest, and with nitrogen can put it further. Its conduction edge passes over up to as many empty levels that are spread over fewer than ten atoms.", "run_times": ["r²SCAN and HSE06 on the channel in our DFT code, 2 runs (3 to 12 atoms): 10 to 58 s each on 16 vCPUs (AMD EPYC).", "melt, quench and vibrations of the glass with PET-MAD, 6 runs (104 atoms): 2,281 to 2,843 s each on 4 vCPUs (AMD EPYC).", "r²SCAN relaxation of the glass in our DFT code, 6 runs (104 atoms): 133 to 531 s each on 16 vCPUs (AMD EPYC).", "levels of the glass in our DFT code, once with HSE06 and twice with dielectric-dependent PBE0, 6 runs (104 atoms): 481 to 760 s each on 16 vCPUs (AMD EPYC).", "melt and quench of the film with PET-MAD, 16 runs (131 atoms): 1,726 to 3,492 s each on 4 vCPUs (AMD EPYC).", "relaxation of the sheet on the film with PET-MAD and D3, 16 runs (167 atoms): 483 to 1,497 s each on 4 vCPUs (AMD EPYC).", "r²SCAN+rVV10 relaxation of the stack in our DFT code, 16 runs (167 atoms): 100 to 223 s each on 16 vCPUs (AMD EPYC, Intel Xeon)."]}